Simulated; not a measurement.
{"formula": "LiZnPO4", "space_group": "Cc", "property": "relaxed structure and ground state", "method": {"name": "BLYP", "program": "dft", "in_general": "The crystal is relaxed with density functional theory in a plane-wave PAW code, using BLYP, a GGA functional, with spin. DFT starts from a learned potential's guess (PET-MAD or PET-OMat) where that lies near the starting structure, and from the starting structure too where the guess goes far. A few collinear magnetic orders are tried wherever a moment survives, and the relaxation keeps the starting symmetry unless such an order lowers it. All this is at 0 K, for perfectly ordered crystals, without zero-point energy, spin–orbit coupling, a Hubbard U or long-range dispersion forces."}, "values": {"volume_Å3_per_atom": 12.81, "density_g_per_cm3": 3.1, "formation_energy_eV_per_atom": -2.204, "band_gap_eV": 4.14, "least_direct_gap_eV": 4.17, "magnetic_order": "none"}, "structure": {"cell": {"a": 17.635, "b": 9.955, "c": 17.511, "beta": 111.06}, "sites": [["Li", "4a", 0, 0.0269, 0], ["Li", "4a", 0.0279, 0.444, 0.4985], ["Li", "4a", 0.0333, 0.3164, 0.7479], ["Li", "4a", 0.0648, 0.2152, 0.2498], ["Li", "4a", 0.246, 0.2796, 0.9978], ["Li", "4a", 0.2809, 0.1975, 0.4991], ["Li", "4a", 0.2838, 0.0667, 0.7485], ["Li", "4a", 0.3143, 0.4643, 0.2495], ["Zn", "4a", 0.1226, 0.2173, 0.6234], ["Zn", "4a", 0.1543, 0.3124, 0.1239], ["Zn", "4a", 0.1599, 0.4423, 0.3737], ["Zn", "4a", 0.1847, 0.0288, 0.8729], ["Zn", "4a", 0.3732, 0.0315, 0.1231], ["Zn", "4a", 0.4035, 0.4351, 0.6242], ["Zn", "4a", 0.4074, 0.3046, 0.8736], ["Zn", "4a", 0.438, 0.2191, 0.3743], ["P", "4a", 0.191, 0.0272, 0.0611], ["P", "4a", 0.2171, 0.4433, 0.5623], ["P", "4a", 0.2187, 0.3057, 0.8107], ["P", "4a", 0.2477, 0.2203, 0.3121], ["P", "4a", 0.4388, 0.2784, 0.061], ["P", "4a", 0.4689, 0.1942, 0.5628], ["P", "4a", 0.4709, 0.0563, 0.8106], ["P", "4a", 0.4956, 0.4719, 0.3123], ["O", "4a", 0.0077, 0.1828, 0.8241], ["O", "4a", 0.0165, 0.2551, 0.637], ["O", "4a", 0.044, 0.3983, 0.077], ["O", "4a", 0.0491, 0.3586, 0.3251], ["O", "4a", 0.073, 0.0331, 0.3024], ["O", "4a", 0.1146, 0.0368, 0.5712], ["O", "4a", 0.1399, 0.3566, 0.5498], ["O", "4a", 0.1458, 0.4033, 0.7954], ["O", "4a", 0.1705, 0.2547, 0.2361], ["O", "4a", 0.1772, 0.1817, 0.0482], ["O", "4a", 0.2001, 0.469, 0.9838], ["O", "4a", 0.2087, 0.0338, 0.4871], ["O", "4a", 0.2029, 0.2103, 0.7359], ["O", "4a", 0.2289, 0.2151, 0.8868], ["O", "4a", 0.2348, 0.4599, 0.1368], ["O", "4a", 0.2339, 0.2827, 0.3881], ["O", "4a", 0.2575, 0.0652, 0.3241], ["O", "4a", 0.2677, -0.0029, 0.1389], ["O", "4a", 0.2925, 0.3516, 0.5766], ["O", "4a", 0.2976, 0.3893, 0.826], ["O", "4a", 0.3252, 0.2787, 0.3015], ["O", "4a", 0.363, 0.2145, 0.0722], ["O", "4a", 0.3913, 0.1075, 0.5487], ["O", "4a", 0.3969, 0.1517, 0.7957], ["O", "4a", 0.4188, 0.4957, 0.7355], ["O", "4a", 0.4269, 0.4335, 0.0496], ["O", "4a", 0.4529, 0.2206, 0.9842], ["O", "4a", 0.4542, 0.0392, 0.2357], ["O", "4a", 0.455, 0.2857, 0.4865], ["O", "4a", 0.484, 0.0332, 0.3878], ["O", "4a", 0.4793, 0.4665, 0.8871], ["O", "4a", 0.485, 0.2886, 0.6383]], "relaxed_in": "BLYP", "starting_structure": "a measured one from the Crystallography Open Database", "before_relaxation": {"space_group": "Cc", "cell": {"a": 17.266, "b": 9.738, "c": 17.092, "beta": 111.03}, "sites": [["Li", "4a", 0, 0.031, 0], ["Li", "4a", 0.0293, 0.44, 0.4989], ["Li", "4a", 0.0356, 0.319, 0.7464], ["Li", "4a", 0.0679, 0.215, 0.2484], ["Li", "4a", 0.2471, 0.285, 0.9992], ["Li", "4a", 0.2838, 0.191, 0.4938], ["Li", "4a", 0.2854, 0.071, 0.7476], ["Li", "4a", 0.3157, 0.46, 0.2483], ["Zn", "4a", 0.1221, 0.2136, 0.6281], ["Zn", "4a", 0.1544, 0.3172, 0.1271], ["Zn", "4a", 0.1615, 0.4375, 0.3762], ["Zn", "4a", 0.187, 0.0344, 0.8756], ["Zn", "4a", 0.3726, 0.036, 0.1266], ["Zn", "4a", 0.4036, 0.4303, 0.6276], ["Zn", "4a", 0.4088, 0.3107, 0.8759], ["Zn", "4a", 0.4402, 0.2149, 0.3765], ["P", "4a", 0.1895, 0.0307, 0.0626], ["P", "4a", 0.2177, 0.4367, 0.5641], ["P", "4a", 0.2205, 0.3113, 0.8123], ["P", "4a", 0.2504, 0.2164, 0.3139], ["P", "4a", 0.4376, 0.283, 0.0622], ["P", "4a", 0.4686, 0.188, 0.5646], ["P", "4a", 0.4713, 0.0624, 0.8121], ["P", "4a", 0.4988, 0.4687, 0.3136], ["O", "4a", 0.0114, 0.1869, 0.8271], ["O", "4a", 0.0153, 0.2495, 0.6387], ["O", "4a", 0.0448, 0.4043, 0.0798], ["O", "4a", 0.0503, 0.352, 0.3279], ["O", "4a", 0.0768, 0.0291, 0.3028], ["O", "4a", 0.1136, 0.0322, 0.5742], ["O", "4a", 0.1401, 0.3489, 0.5498], ["O", "4a", 0.1464, 0.4101, 0.7956], ["O", "4a", 0.1727, 0.2503, 0.2373], ["O", "4a", 0.1744, 0.1859, 0.0493], ["O", "4a", 0.2001, 0.472, 0.9823], ["O", "4a", 0.2051, 0.033, 0.4848], ["O", "4a", 0.2047, 0.2149, 0.737], ["O", "4a", 0.2314, 0.217, 0.8909], ["O", "4a", 0.2351, 0.465, 0.1395], ["O", "4a", 0.2383, 0.283, 0.3922], ["O", "4a", 0.2611, 0.0607, 0.3275], ["O", "4a", 0.2669, 0.0009, 0.141], ["O", "4a", 0.2934, 0.3449, 0.5796], ["O", "4a", 0.2993, 0.397, 0.8293], ["O", "4a", 0.328, 0.2743, 0.3016], ["O", "4a", 0.361, 0.2195, 0.0747], ["O", "4a", 0.391, 0.1002, 0.5491], ["O", "4a", 0.3967, 0.1595, 0.7953], ["O", "4a", 0.4207, 0.4997, 0.7369], ["O", "4a", 0.4252, 0.4388, 0.0495], ["O", "4a", 0.453, 0.226, 0.9884], ["O", "4a", 0.4561, 0.0346, 0.237], ["O", "4a", 0.4561, 0.277, 0.4912], ["O", "4a", 0.4825, 0.024, 0.3884], ["O", "4a", 0.4821, 0.473, 0.888], ["O", "4a", 0.4835, 0.2826, 0.6402]]}}, "measured": ["The calculation began from the structure of COD 1529902 (Comptes Rendus Hebdomadaires des Seances de l'Academie des Sciences, Serie C, Sciences Chimiques (1966-) 309 199 1989)."], "notes_on_the_results": {"notes": ["Relaxed LiZnPO₄: space group Cc, 112 atoms in the primitive cell, 12.81 Å³ per atom, 3.10 g/cm³", "Neighbours: Li1, Li3, Li4, Li5, Li6, Li7 and Li8 have 4 O at 1.94 to 2.11 Å [LiO₄ tetrahedron, angles 99 to 128°]. Li2 has 4 O at 2.02 to 2.06 Å [LiO₄, with angles of 99 to 128°]. Zn1, Zn2, Zn3, Zn4, Zn5, Zn6, Zn7 and Zn8 have 4 O at 1.96 to 2.03 Å [ZnO₄ tetrahedron, angles 99 to 128°]. P1, P2, P3, P4, P5, P6, P7 and P8 have 4 O at 1.56 to 1.57 Å. O1, O2, O3, O4, O5, O6, O7, O8, O9, O10, O11, O12, O13, O14, O15, O16, O17, O18, O19, O20, O21, O22, O23, O24, O25, O26, O27, O28, O29, O30, O31 and O32 have 1 P at 1.56 to 1.57 Å, 1 Zn at 1.96 to 2.03 Å and 1 Li at 1.94 to 2.11 Å. The shortest Li–Zn distance is 3.14 Å.", "Formation energy: −2.204 eV per atom, from bcc Li (space group Im-3m), hcp Zn (space group P6_3/mmc), black P (space group Cmce; measured enthalpies usually start from red P or else from white P, which lies higher) and O₂ molecules.", "Magnetism: no moments survive from a start with parallel spins.", "Band gap (BLYP): 4.14 eV, indirect, from a point near k = (0, 0.41, 0) to Γ. At their nearest, the two edges' k-points lie 0.26 Å⁻¹ apart. The least direct gap is 4.17 eV, at Γ. Here k is in the reciprocal axes of the conventional cell."]}, "run_times": {"this_calculation": ["The learned potential PET-MAD, first guess at the structure, which DFT may not use (112 atoms): 46 s on 4 vCPUs (AMD EPYC).", "BLYP single point, 2 runs (112 atoms): 55 s (15 k-points, spin-polarised) and 2.1 min (30 k-points) on 16 vCPUs (Intel Xeon).", "BLYP relaxation (112 atoms, 15 k-points, 6 steps): 66 s on 16 vCPUs (Intel Xeon).", "BLYP single point with band energies, 2 runs (112 atoms, 9 k-points): 70 s (bands at 13 k-points) and 2.1 min (bands at 32 k-points) on 16 vCPUs (Intel Xeon).", "Together these used 2.0 vCPU-hours."]}}